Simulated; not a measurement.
{"material": "amorphous Si₄₀C₃₅N₂₅ at 2.346 g/cm³", "family": "covalent amorphous films", "design": {"base": "Si", "second": "N", "second_percent": 25, "third": "C", "third_percent": 35, "fourth": null, "fourth_percent": 0, "packing": 82}, "nominal_atomic_percent": {"C": 35.0, "N": 25.0, "Si": 40.0}, "method": "One cell of this glass, which learned potentials quenched from the melt and DFT then relaxed. One cell's values scatter about the glass's. Springs hindered gas molecules from forming while it was hot, and where there is Si they also hinder any O from bonding to C or H. The density is an input. So fast a quench leaves far more dangling bonds than a real film has, and the composition may really crystallise or unmix. VASP then calculated the cells in r²SCAN+rVV10 at one k-point, without spin. A cell counts as relaxed if no force is over 0.15 eV/Å. A learned potential proposes how the ions follow a strain or a field, and directions in which it slides are pinned. That can leave one cell's modulus a fifth too high. The moduli are Voigt's averages, an upper bound. Neighbours are counted within 0.4 Å of the sum of their covalent radii but not across four-membered rings, and their means are over the atoms other than hydrogen. The mean bond length averages each kind of bond's median, and leaves out bonds to hydrogen. The formation energy is from the elements' crystals and molecules, whose runs had their own cutoff and k-meshes, with no correction. The electrons' responses are plain r²SCAN's. The spectrum is of independent electrons on a finer mesh, with the empty bands raised by HSE06's shift. The index is at 633 nm, from ε∞ in a finite field, with that spectrum's dispersion. A defect's absorption can pull a cell's index below √ε∞.", "check_against_measurements": {"summary": "Against measurements on deposited films, at their measured densities, this method's mean error, and its root-mean-square error in a change, were: Young's modulus 15% high and 31% (9 cases, and 4 with no value); index 31% high and 76% (10 cases, and 7 with no value); dielectric constant κ 4% low and 23% (13 cases, and 1 with no value). Over amorphous materials of all sorts, they were 1% high and 2% for 50 bond lengths, and 1% high and 13% for 53 coordination numbers. The index did no better than predicting no change. No formation energy or thermal conductivity was compared.", "properties": {"Young's modulus": {"bar": "missed, with an error in a change of 31%, against a bar of 22% and 143% for predicting no change", "least_change_taken_as_resolved": "37%"}, "dielectric constant κ": {"bar": "missed, with an error in a change of 23%, against a bar of 15% and 40% for predicting no change", "least_change_taken_as_resolved": "27%"}, "mean bond length": {"bar": "missed, with an error in a change of 2.7% among films, against a bar of 2% and 22% for predicting no change", "least_change_taken_as_resolved": "4%"}, "mean coordination number": {"bar": "missed, with an error in a change of 13% (15% among films), against a bar of 10% and 69% for predicting no change", "least_change_taken_as_resolved": "17%"}}, "failed": {"refractive index": "an error in a change of 76%, against a bar of 3.5% and 18% for predicting no change"}}, "atoms_in_the_cell": {"C": 36, "N": 26, "Si": 41}, "density_g_per_cm3": 2.346, "youngs_modulus_gpa": 154.694, "mean_coordination": 3.34, "mean_bond_length_angstrom": 1.796, "formation_energy_ev_per_atom": -0.042, "pressure_gpa": -4.94, "bulk_modulus_gpa": 94.317, "shear_modulus_gpa": 63.056, "failures": [], "structure_from_the_learned_potential": {"cubic_cell_side_angstrom": 11.13, "positions_angstrom": {"C": [[9.182, 5.455, 8.7], [1.393, 5.352, 0.267], [5.06, 5.54, 6.173], [0.014, 7.339, 3.856], [9.972, 0.483, 0.382], [1.938, 4.285, 4.257], [8.787, 7.934, 8.89], [0.26, 10.438, 3.351], [4.456, 6.267, 7.185], [3.49, 1.527, 8.279], [0.505, 8.299, 10.663], [1.004, 4.222, 3.342], [0.152, 6.986, 2.531], [8.661, 4.165, 8.415], [2.535, 4.29, 5.42], [2.494, 0.645, 4.81], [8.114, 8.297, 2.431], [10.058, 4.411, 1.115], [3.149, 0.32, 0.014], [10.403, 5.686, 9.372], [0.662, 9.649, 7.862], [10.521, 10.456, 7.294], [5.367, 0.229, 4.626], [3.328, 8.591, 1.841], [8.341, 6.653, 8.441], [8.803, 0.306, 0.722], [8.876, 4.107, 1.72], [3.223, 7.846, 0.79], [9.086, 8.357, 1.662], [7.068, 6.313, 7.803], [8.159, 9.275, 8.961], [1.964, 0.633, 6.372], [0.206, 10.04, 2.066], [8.406, 6.169, 4.715], [3.527, 9.556, 2.734], [2.368, 1.604, 7.477]], "N": [[5.956, 3.948, 1.98], [5.918, 10.564, 1.214], [4.829, 2.861, 4.479], [4.051, 1.257, 2.407], [3.048, 9.963, 8.794], [5.75, 0.063, 9.32], [7.43, 3.622, 4.407], [5.968, 3.028, 8.713], [5.546, 8.078, 9.754], [8.268, 1.155, 8.553], [3.432, 3.32, 0.579], [6.937, 1.981, 11.079], [1.33, 1.478, 1.93], [2.93, 6.959, 9.518], [3.313, 4.31, 8.984], [7.15, 1.804, 2.481], [0.974, 3.212, 9.87], [4.948, 5.692, 0.011], [10.754, 2.092, 7.567], [10.919, 4.966, 5.855], [11.055, 1.914, 4.792], [6.313, 7.83, 5.055], [5.982, 10.509, 5.143], [1.727, 10.955, 10.848], [3.578, 9.319, 5.888], [5.8, 8.959, 7.49]], "Si": [[8.75, 4.465, 3.676], [4.279, 3.879, 5.821], [9.02, 10.716, 8.418], [7.343, 3.074, 1.233], [4.749, 4.388, 0.905], [4.334, 10.821, 1.579], [10.774, 8.659, 6.591], [2.44, 10.042, 7.162], [5.615, 7.373, 8.153], [1.297, 4.829, 6.785], [2.407, 4.049, 10.476], [7.581, 3.131, 6.06], [0.065, 0.952, 6.348], [7.624, 7.661, 3.99], [11.061, 4.505, 10.564], [10.788, 3.688, 4.565], [6.322, 9.534, 9.068], [4.388, 7.17, 10.624], [2.751, 9.804, 4.407], [6.207, 2.942, 3.398], [6.917, 4.342, 7.941], [2.944, 5.857, 8.202], [3.984, 0.166, 9.42], [0.464, 5.233, 1.898], [6.82, 6.249, 5.916], [4.325, 3.139, 8.147], [1.473, 9.712, 9.634], [4.025, 1.39, 4.086], [1.897, 7.042, 10.898], [1.054, 2.908, 8.123], [10.921, 8.407, 1.314], [0.975, 1.04, 3.644], [6.729, 1.568, 9.417], [2.938, 1.783, 1.228], [10.414, 7.447, 9.616], [0.537, 9.004, 4.518], [5.313, 9.046, 5.922], [10.239, 6.496, 5.332], [9.121, 2.522, 7.778], [0.566, 0.276, 0.905], [7.031, 0.63, 1.189]]}}, "structure_relaxed_by_dft": {"cubic_cell_side_angstrom": 11.13, "positions_angstrom": {"C": [[9.155, 5.421, 8.735], [1.406, 5.361, 0.291], [5.038, 5.575, 6.104], [0.038, 7.378, 3.845], [9.96, 0.552, 0.457], [1.912, 4.346, 4.291], [8.768, 7.903, 8.863], [0.294, 10.477, 3.374], [4.426, 6.247, 7.156], [3.471, 1.504, 8.286], [0.51, 8.315, 10.656], [0.991, 4.215, 3.363], [0.171, 7.0, 2.529], [8.648, 4.137, 8.467], [2.479, 4.368, 5.469], [2.536, 0.637, 4.847], [8.117, 8.281, 2.337], [10.069, 4.391, 1.102], [3.162, 0.315, 0.025], [10.407, 5.693, 9.362], [0.617, 9.667, 7.891], [10.488, 10.467, 7.258], [5.714, 0.633, 5.046], [3.362, 8.526, 1.86], [8.305, 6.618, 8.447], [8.802, 0.303, 0.801], [8.879, 4.091, 1.695], [3.283, 7.793, 0.795], [9.097, 8.353, 1.583], [7.063, 6.235, 7.768], [8.164, 9.251, 8.954], [1.96, 0.571, 6.382], [0.228, 10.076, 2.076], [8.4, 6.187, 4.635], [3.511, 9.5, 2.739], [2.36, 1.617, 7.475]], "N": [[5.992, 3.98, 1.923], [5.925, 10.507, 1.231], [4.686, 3.025, 4.337], [4.087, 1.176, 2.472], [3.02, 9.926, 8.815], [5.758, 0.018, 9.321], [7.374, 3.635, 4.398], [5.951, 2.98, 8.691], [5.559, 8.033, 9.725], [8.264, 1.147, 8.555], [3.449, 3.303, 0.596], [6.924, 1.943, 11.076], [1.371, 1.503, 1.949], [2.947, 6.963, 9.526], [3.273, 4.316, 8.986], [7.092, 1.809, 2.476], [0.976, 3.23, 9.871], [4.982, 5.62, 11.032], [10.77, 2.101, 7.565], [10.859, 4.952, 5.856], [11.09, 1.91, 4.813], [6.353, 7.895, 5.021], [6.033, 10.642, 5.367], [1.721, 10.978, 10.858], [3.596, 9.313, 5.913], [5.83, 8.907, 7.47]], "Si": [[8.703, 4.446, 3.667], [4.243, 3.921, 5.797], [8.994, 10.703, 8.387], [7.354, 3.053, 1.209], [4.785, 4.358, 0.844], [4.335, 10.774, 1.586], [10.765, 8.67, 6.609], [2.446, 10.012, 7.169], [5.609, 7.325, 8.115], [1.226, 4.893, 6.818], [2.407, 4.042, 10.505], [7.325, 2.756, 5.934], [0.076, 0.938, 6.355], [7.572, 7.633, 3.883], [11.06, 4.52, 10.555], [10.762, 3.651, 4.562], [6.327, 9.499, 9.04], [4.425, 7.119, 10.613], [2.798, 9.82, 4.426], [6.153, 3.002, 3.36], [6.937, 4.234, 7.833], [2.93, 5.872, 8.203], [3.993, 0.131, 9.406], [0.452, 5.236, 1.917], [6.799, 6.284, 5.869], [4.292, 3.145, 8.167], [1.451, 9.739, 9.65], [4.108, 1.409, 4.178], [1.901, 7.059, 10.897], [1.064, 2.956, 8.111], [10.951, 8.451, 1.317], [1.037, 1.062, 3.663], [6.723, 1.533, 9.412], [2.988, 1.764, 1.28], [10.44, 7.456, 9.54], [0.536, 9.06, 4.526], [5.36, 9.138, 5.899], [10.23, 6.494, 5.318], [9.104, 2.515, 7.746], [0.57, 0.327, 0.921], [7.009, 0.608, 1.214]]}}, "run_times": ["melt and quenches on learned NEPs in LAMMPS, and an anneal on PET-MAD-S 1.6, 6 runs (97 to 103 atoms): 5,071 to 5,693 s each on 4 vCPUs (AMD EPYC).", "r²SCAN+rVV10 relaxation in VASP, 6 runs (97 to 103 atoms): 630 to 1,581 s each on 16 vCPUs (AMD EPYC).", "r²SCAN response to a field in VASP, 3 runs (97 to 103 atoms): 2,438 to 4,486 s each on 16 vCPUs (AMD EPYC).", "r²SCAN response to a field in VASP (again, by damped steps, as the Born charges had missed their sum rule), with no result: 7,417 s on 16 vCPUs (Intel Xeon).", "r²SCAN+rVV10 elastic constants in VASP, 6 runs (97 to 103 atoms): 943 to 1,390 s each on 16 vCPUs (AMD EPYC).", "HSE06 levels in VASP, 4 runs (97 to 103 atoms): 93 to 920 s each on 16 vCPUs (AMD EPYC).", "r²SCAN optical spectrum in VASP, 4 runs (97 to 103 atoms): 449 to 536 s each on 16 vCPUs (AMD EPYC, Intel Xeon).", "r²SCAN response to a field in VASP, with no result: 72 s on 16 vCPUs (AMD EPYC).", "r²SCAN response to a field in VASP (again, by damped steps, as the Born charges had missed their sum rule) (97 atoms): 8,707 s on 16 vCPUs (AMD EPYC).", "r²SCAN+rVV10 force constants in VASP, with no result: 387 s on 16 vCPUs (AMD EPYC).", "r²SCAN+rVV10 force constants in VASP (103 atoms): 1,089 s on 16 vCPUs (AMD EPYC)."]}